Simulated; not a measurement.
{"formula": "La2Zr2O7", "space_group": "Cmc2_1", "property": "infrared spectrum", "method": {"name": "r²SCAN, from the harmonic vibrations at Γ and the Born charges", "program": "dft", "known_error": "In our tests of r²SCAN on 200 measured infrared and Raman lines of 41 crystals, half of the frequencies were within 1.6% and nine in ten within 7%, soft ones worst, but no intensity was compared with a measurement."}, "notes": ["By symmetry, the optical modes are 11A2, seen in Raman spectra alone; and 21A1 + 10B1 + 21B2, seen in both Raman and infrared spectra.", "Only a few kinds of bond are examined in naming a mode's motion, so it may also stretch others.", "The lines are at their harmonic, transverse frequencies. Stability away from Γ wasn't calculated. Intensities are areas, averaged over directions and for a mole of the formula as it's written. A relative one has the largest as 100, and is null where symmetry forbids the line. Brackets give the direction of the field that is absorbed. Only the main shares of the kinetic energy are given.", "The remaining notes are on the crystal's structure and ground state.", "The gap in r²SCAN is typically 20 to 30% too narrow, by our tests."], "caution": "Some of these results are doubtful; see the notes after them.", "values": {"infrared_active_lines": 52, "strongest_line_cm-1": 260, "its_intensity_km_per_mol": 2116, "total_intensity_km_per_mol": 13818, "highest_polar_longitudinal_frequency_cm-1": 771, "lines": [{"frequency_cm-1": 32, "symmetry": "A1 (∥ c)", "relative_intensity": 4, "raman_active": true, "kinetic_energy": "La 77%, O 19%"}, {"frequency_cm-1": 57, "symmetry": "B2 (∥ b)", "relative_intensity": 0, "raman_active": true, "kinetic_energy": "La 59%, Zr 24%, O 18%"}, {"frequency_cm-1": 66, "symmetry": "B1 (∥ a)", "relative_intensity": 0, "raman_active": true, "kinetic_energy": "La 79%"}, {"frequency_cm-1": 81, "symmetry": "A2", "relative_intensity": null, "raman_active": true, "kinetic_energy": "La 74%, Zr 20%"}, {"frequency_cm-1": 87, "symmetry": "A1 (∥ c)", "relative_intensity": 8, "raman_active": true, "kinetic_energy": "La 75%"}, {"frequency_cm-1": 97, "symmetry": "A2", "relative_intensity": null, "raman_active": true, "kinetic_energy": "La 83%"}, {"frequency_cm-1": 100, "symmetry": "B2 (∥ b)", "relative_intensity": 1, "raman_active": true, "kinetic_energy": "Zr 47%, La 36%, O 17%"}, {"frequency_cm-1": 106, "symmetry": "B2 (∥ b)", "relative_intensity": 7, "raman_active": true, "kinetic_energy": "O 43%, La 40%, Zr 17%"}, {"frequency_cm-1": 108, "symmetry": "A2", "relative_intensity": null, "raman_active": true, "kinetic_energy": "O 38%, Zr 36%, La 26%"}, {"frequency_cm-1": 111, "symmetry": "A1 (∥ c)", "relative_intensity": 6, "raman_active": true, "kinetic_energy": "La 54%, O 23%, Zr 23%"}, {"frequency_cm-1": 112, "symmetry": "B1 (∥ a)", "relative_intensity": 21, "raman_active": true, "kinetic_energy": "La 38%, O 37%, Zr 25%"}, {"frequency_cm-1": 116, "symmetry": "A1 (∥ c)", "relative_intensity": 3, "raman_active": true, "kinetic_energy": "La 50%, O 27%, Zr 23%"}, {"frequency_cm-1": 121, "symmetry": "B2 (∥ b)", "relative_intensity": 2, "raman_active": true, "kinetic_energy": "La 60%, O 31%"}, {"frequency_cm-1": 133, "symmetry": "B2 (∥ b)", "relative_intensity": 2, "raman_active": true, "kinetic_energy": "La 72%, Zr 19%"}, {"frequency_cm-1": 144, "symmetry": "B1 (∥ a)", "relative_intensity": 4, "raman_active": true, "kinetic_energy": "Zr 68%, La 16%, O 16%"}, {"frequency_cm-1": 154, "symmetry": "A2", "relative_intensity": null, "raman_active": true, "kinetic_energy": "Zr 88%"}, {"frequency_cm-1": 162, "symmetry": "A1 (∥ c)", "relative_intensity": 15, "raman_active": true, "kinetic_energy": "O 57%, La 36%"}, {"frequency_cm-1": 170, "symmetry": "A1 (∥ c)", "relative_intensity": 0, "raman_active": true, "kinetic_energy": "Zr 60%, O 30%"}, {"frequency_cm-1": 177, "symmetry": "B2 (∥ b)", "relative_intensity": 14, "raman_active": true, "kinetic_energy": "O 62%, La 26%"}, {"frequency_cm-1": 198, "symmetry": "A2", "relative_intensity": null, "raman_active": true, "kinetic_energy": "O 58%, Zr 28%"}, {"frequency_cm-1": 201, "symmetry": "A1 (∥ c)", "relative_intensity": 0, "raman_active": true, "kinetic_energy": "O 58%, Zr 30%"}, {"frequency_cm-1": 203, "symmetry": "B1 (∥ a)", "relative_intensity": 5, "raman_active": true, "kinetic_energy": "O 62%, Zr 24%"}, {"frequency_cm-1": 210, "symmetry": "A1 (∥ c)", "relative_intensity": 5, "raman_active": true, "kinetic_energy": "O 73%, Zr 17%"}, {"frequency_cm-1": 215, "symmetry": "B2 (∥ b)", "relative_intensity": 4, "raman_active": true, "kinetic_energy": "O 60%, Zr 24%, La 17%"}, {"frequency_cm-1": 219, "symmetry": "B2 (∥ b)", "relative_intensity": 7, "raman_active": true, "kinetic_energy": "O 71%, Zr 16%"}, {"frequency_cm-1": 231, "symmetry": "A1 (∥ c)", "relative_intensity": 2, "raman_active": true, "kinetic_energy": "O 74%, Zr 18%"}, {"frequency_cm-1": 244, "symmetry": "B2 (∥ b)", "relative_intensity": 1, "raman_active": true, "kinetic_energy": "O 72%, Zr 26%"}, {"frequency_cm-1": 252, "symmetry": "A1 (∥ c)", "relative_intensity": 50, "raman_active": true, "kinetic_energy": "O 70%, Zr 24%"}, {"frequency_cm-1": 260, "symmetry": "B1 (∥ a)", "relative_intensity": 100, "raman_active": true, "kinetic_energy": "O 81%, Zr 15%"}, {"frequency_cm-1": 260, "symmetry": "B2 (∥ b)", "relative_intensity": 3, "raman_active": true, "kinetic_energy": "O 75%, Zr 24%"}, {"frequency_cm-1": 264, "symmetry": "A2", "relative_intensity": null, "raman_active": true, "kinetic_energy": "O 95%"}, {"frequency_cm-1": 268, "symmetry": "A1 (∥ c)", "relative_intensity": 30, "raman_active": true, "kinetic_energy": "O 79%, Zr 21%"}, {"frequency_cm-1": 270, "symmetry": "A2", "relative_intensity": null, "raman_active": true, "kinetic_energy": "O 94%"}, {"frequency_cm-1": 276, "symmetry": "B1 (∥ a)", "relative_intensity": 15, "raman_active": true, "kinetic_energy": "O 90%"}, {"frequency_cm-1": 290, "symmetry": "B2 (∥ b)", "relative_intensity": 89, "raman_active": true, "kinetic_energy": "O 59%, Zr 40%"}, {"frequency_cm-1": 299, "symmetry": "B2 (∥ b)", "relative_intensity": 20, "raman_active": true, "kinetic_energy": "O 61%, Zr 32%"}, {"frequency_cm-1": 304, "symmetry": "A1 (∥ c)", "relative_intensity": 0, "raman_active": true, "kinetic_energy": "Zr 50%, O 45%"}, {"frequency_cm-1": 309, "symmetry": "B1 (∥ a)", "relative_intensity": 18, "raman_active": true, "kinetic_energy": "O 93%"}, {"frequency_cm-1": 328, "symmetry": "A1 (∥ c)", "relative_intensity": 2, "raman_active": true, "kinetic_energy": "O 95%"}, {"frequency_cm-1": 335, "symmetry": "A2", "relative_intensity": null, "raman_active": true, "kinetic_energy": "O 98%"}, {"frequency_cm-1": 341, "symmetry": "A2", "relative_intensity": null, "raman_active": true, "kinetic_energy": "O 99%"}, {"frequency_cm-1": 348, "symmetry": "B1 (∥ a)", "relative_intensity": 0, "raman_active": true, "kinetic_energy": "O 100%"}, {"frequency_cm-1": 350, "symmetry": "B2 (∥ b)", "relative_intensity": 1, "raman_active": true, "kinetic_energy": "O 69%, Zr 24%"}, {"frequency_cm-1": 353, "symmetry": "A1 (∥ c)", "relative_intensity": 4, "raman_active": true, "kinetic_energy": "O 67%, Zr 29%"}, {"frequency_cm-1": 371, "symmetry": "B2 (∥ b)", "relative_intensity": 0, "raman_active": true, "kinetic_energy": "O 66%, Zr 31%"}, {"frequency_cm-1": 405, "symmetry": "A1 (∥ c)", "relative_intensity": 27, "raman_active": true, "kinetic_energy": "O 86%", "motion": "stretches Zr–O"}, {"frequency_cm-1": 428, "symmetry": "A1 (∥ c)", "relative_intensity": 7, "raman_active": true, "kinetic_energy": "O 95%"}, {"frequency_cm-1": 442, "symmetry": "A1 (∥ c)", "relative_intensity": 1, "raman_active": true, "kinetic_energy": "O 89%"}, {"frequency_cm-1": 448, "symmetry": "B2 (∥ b)", "relative_intensity": 9, "raman_active": true, "kinetic_energy": "O 94%", "motion": "stretches Zr–O"}, {"frequency_cm-1": 458, "symmetry": "B2 (∥ b)", "relative_intensity": 7, "raman_active": true, "kinetic_energy": "O 95%"}, {"frequency_cm-1": 489, "symmetry": "B2 (∥ b)", "relative_intensity": 14, "raman_active": true, "kinetic_energy": "O 96%", "motion": "stretches Zr–O"}, {"frequency_cm-1": 541, "symmetry": "A1 (∥ c)", "relative_intensity": 5, "raman_active": true, "kinetic_energy": "O 99%", "motion": "stretches Zr–O"}, {"frequency_cm-1": 542, "symmetry": "A2", "relative_intensity": null, "raman_active": true, "kinetic_energy": "O 96%", "motion": "stretches Zr–O"}, {"frequency_cm-1": 542, "symmetry": "B1 (∥ a)", "relative_intensity": 39, "raman_active": true, "kinetic_energy": "O 97%", "motion": "stretches Zr–O"}, {"frequency_cm-1": 551, "symmetry": "B2 (∥ b)", "relative_intensity": 14, "raman_active": true, "kinetic_energy": "O 97%", "motion": "stretches Zr–O"}, {"frequency_cm-1": 556, "symmetry": "A2", "relative_intensity": null, "raman_active": true, "kinetic_energy": "O 96%", "motion": "stretches Zr–O"}, {"frequency_cm-1": 573, "symmetry": "B2 (∥ b)", "relative_intensity": 1, "raman_active": true, "kinetic_energy": "O 95%", "motion": "stretches Zr–O"}, {"frequency_cm-1": 574, "symmetry": "A1 (∥ c)", "relative_intensity": 36, "raman_active": true, "kinetic_energy": "O 96%", "motion": "stretches Zr–O"}, {"frequency_cm-1": 579, "symmetry": "B1 (∥ a)", "relative_intensity": 37, "raman_active": true, "kinetic_energy": "O 97%", "motion": "stretches Zr–O"}, {"frequency_cm-1": 632, "symmetry": "A1 (∥ c)", "relative_intensity": 0, "raman_active": true, "kinetic_energy": "O 90%", "motion": "stretches Zr–O"}, {"frequency_cm-1": 664, "symmetry": "B2 (∥ b)", "relative_intensity": 2, "raman_active": true, "kinetic_energy": "O 91%", "motion": "stretches Zr–O"}, {"frequency_cm-1": 755, "symmetry": "B2 (∥ b)", "relative_intensity": 6, "raman_active": true, "kinetic_energy": "O 100%", "motion": "stretches Zr–O"}, {"frequency_cm-1": 763, "symmetry": "A1 (∥ c)", "relative_intensity": 0, "raman_active": true, "kinetic_energy": "O 95%", "motion": "stretches Zr–O"}]}, "structure": {"cell": {"a": 4.087, "b": 27.558, "c": 5.79}, "sites": [["La", "4a", 0, 0.0566, 0], ["La", "4a", 0, 0.2161, 0.4416], ["Zr", "4a", 0, 0.3423, 0.4534], ["Zr", "4a", 0, 0.4461, 0.9679], ["O", "4a", 0, 0.0415, 0.4389], ["O", "4a", 0, 0.1483, 0.9399], ["O", "4a", 0, 0.2849, 0.6849], ["O", "4a", 0, 0.2898, 0.195], ["O", "4a", 0, 0.3901, 0.7405], ["O", "4a", 0, 0.4114, 0.2746], ["O", "4a", 0, 0.4861, 0.6374]], "relaxed_in": "r²SCAN", "starting_structure": "a guess, made by putting other elements into another crystal's structure, and relaxing or resizing it with learned potentials"}, "ground_state": {"method": "r²SCAN", "program": "dft", "energy_above_hull_meV_per_atom": 70, "magnetic_order": "none"}, "notes_on_the_results": {"notes": ["The second strongest line, at 290 cm⁻¹, is 89% as strong as the strongest, so a small error could make them change places.", "The Born charges, as means over directions and each element's atoms, are 4.10 for La, 5.54 for Zr and −2.76 for O. A line's dipole needn't follow from the mean Born charges, since their principal values run from −4.80 to −1.37 for O.", "The remaining notes are on the crystal's structure and ground state.", "The crystal lies 70 meV per atom above another structure of this formula, a measured one (COD 2002248) in space group Fd-3m."]}, "run_times": {"this_property": ["r²SCAN DFPT Γ-point phonons, permittivity and Born charges with their ground state (22 atoms, 40 k-points, further k-points of its own for the field's response): 94 s on 16 vCPUs (AMD EPYC)."]}}